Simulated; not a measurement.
{"formula": "Cs2SnF6", "space_group": "P-3m1", "property": "dielectric response", "method": {"name": "r²SCAN perturbation theory, at 0 K", "program": "dft", "known_error": "In our tests against measurements, in r²SCAN, electronic permittivities of main-group and closed-shell compounds were typically 4% too high (65 crystals), and static ones under 20 were 4% off (85, mostly measured at room temperature)."}, "notes": ["The indices and the reflectance, at normal incidence, hold well below the gap and above the vibrations, and the polarisability is by Clausius and Mossotti's relation. A single permittivity is a mean over directions, and the single index and the reflectance follow from the mean electronic permittivity. The principal indices are listed lowest first, and the birefringence is their spread.", "Tensors have x along a and y in the plane of a and b, and a Born tensor is that of the atom at its site's listed position, with a row for each direction of the field.", "The listed frequencies are harmonic, at Γ and transverse, with each degenerate set given once. Stability away from Γ wasn't calculated.", "The values leave out spin–orbit coupling.", "The remaining notes are on the crystal's structure and ground state.", "The gap of a halide in r²SCAN is typically 25 to 35% too narrow, by our tests."], "caution": "The crystal's structure or ground state is in some doubt; see the notes after the results.", "structure": {"cell": {"a": 6.328, "c": 4.998}, "sites": [["Cs", "2d", "1/3", "2/3", 0.3019], ["Sn", "1a", 0, 0, 0], ["F", "6i", 0.1504, 0.8496, 0.7809]], "relaxed_in": "r²SCAN", "starting_structure": "a calculated one from the Materials Project"}, "values": {"static_permittivity": 6.3, "electronic_permittivity": 2.2, "ionic_permittivity": 4.09, "refractive_index": 1.48, "principal_refractive_indices": [1.471, 1.492, 1.492], "birefringence": 0.02, "reflectance_below_the_gap": 0.038, "electronic_polarisability_Å3_per_formula_unit": 11.9, "static_permittivity_tensor": [[6.06, 0, 0], [0, 6.06, 0], [0, 0, 6.77]], "electronic_permittivity_tensor": [[2.22, 0, 0], [0, 2.22, 0], [0, 0, 2.16]], "born_charges_e": [{"site": "Cs", "mean": 1.35, "tensor": [[1.37, 0, 0], [0, 1.37, 0], [0, 0, 1.31]]}, {"site": "Sn", "mean": 3.6, "tensor": [[3.69, 0, 0], [0, 3.69, 0], [0, 0, 3.43]]}, {"site": "F", "mean": -1.05, "tensor": [[-1.14, 0.11, 0.25], [0.11, -1.01, -0.14], [0.26, -0.15, -1.01]]}], "infrared_active_frequencies_cm-1": [68, 86, 161, 210, 242, 529, 540], "permittivity_that_each_adds": [1.14, 1.83, 0.02, 0.3, 0.52, 0.09, 0.19], "other_optical_frequencies_cm-1": [56, 67, 81, 84, 180, 238, 245, 452, 556], "highest_polar_longitudinal_frequency_cm-1": 577}, "ground_state": {"method": "r²SCAN", "program": "dft", "energy_above_hull_meV_per_atom": 0, "magnetic_order": "none"}, "notes_on_the_results": {"notes": ["Of the 4.09 that the ions add to the mean permittivity, 1.83 comes from the vibration at 86 cm⁻¹ (kinetic energy 46% Cs, 29% F and 24% Sn), 1.14 from that at 68 cm⁻¹ (47% Cs, 27% Sn and 26% F) and 0.52 from that at 242 cm⁻¹ (70% F and 30% Sn). The polar vibrations' mean frequency, weighted by what each adds and taken over inverse squares, is 89 cm⁻¹.", "The lowest optical vibration's kinetic energy is 100% Cs, and the highest one's 100% F.", "The structure's symmetry forbids piezoelectricity.", "The remaining notes are on the crystal's structure and ground state.", "Learned potentials relaxed some other structures of this formula and put them higher, and DFT didn't calculate them, so one may still be lower."]}, "run_times": {"this_property": ["r²SCAN DFPT Γ-point phonons, permittivity and Born charges with their ground state (9 atoms, 80 k-points, further k-points of its own for the field's response): 11 s on 16 vCPUs (AMD EPYC)."]}}